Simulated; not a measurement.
{"formula": "Ti6ZnTe2", "space_group": "P-62m", "property": "relaxed structure and formation energy", "method": {"name": "r²SCAN", "program": "dft", "known_error": "On compounds other than oxides and halides in our tests, it missed measured formation enthalpies by 0.06 eV per atom and volumes by 1.6% on average. Its competing phases and elements may have used any of our builds. Put on one zero, their energies agreed within 0.13 meV per atom in nine of ten, but about one magnetic run in fifty ended in another state."}, "notes": ["A learned potential took the relaxation's first steps, and DFT finished it. No distortion of lower symmetry was looked for, except any that an order of spins or orbitals brings, so the crystal may be unstable against one.", "The values with spin–orbit coupling rest on a further run, with no atom moved. All the others leave it out.", "The hull is built from a list of measured and predicted phases of these elements, in the same method. Most of those were relaxed by a learned potential and then loosely by DFT, which in a few left the potential's cell as it was.", "In our tests the cohesive energies of 22 transition metals missed by 0.4 eV per atom on average, and a compound carries its elements' errors in proportion.", "The states at the Fermi level are averaged over about 0.1 eV.", "A label such as Ti1 counts that element's sites, in the structure's order.", "Our list of phases has no other structure of this formula, so none was compared."], "values": {"formation_energy_eV_per_atom": -0.421, "energy_above_hull_meV_per_atom": 33, "cohesive_energy_eV_per_atom": 4.21, "band_gap_eV": 0.0, "states_at_fermi_level_per_eV_per_atom": 0.46, "unenhanced_sommerfeld_coefficient_mJ_per_K2_per_mol_of_atoms": 1.09, "density_g_per_cm3": 6.26, "volume_Å3_per_atom": 17.93, "magnetic_order": "none", "formation_energy_with_spin_orbit_eV_per_atom": -0.416, "band_gap_with_spin_orbit_eV": 0.0, "states_at_fermi_level_with_spin_orbit_per_eV_per_atom": 0.46, "dimensions_of_bonding": 3, "is_polar": false, "nearest_neighbours_Å": {"Ti–Zn": 2.51, "Ti–Te": 2.76}, "neighbours": {"Ti1": "1 Zn at 2.82 Å, 4 Te at 2.85 Å and 6 Ti (4 at 3.09 and 2 at 3.17 Å)", "Ti2": "2 Zn at 2.51 Å, 2 Te at 2.76 Å and 8 Ti (2 at 2.92, 4 at 3.09 and 2 at 3.17 Å)", "Zn": "9 Ti (6 at 2.51 and 3 at 2.82 Å) [tricapped trigonal prism]", "Te": "9 Ti (3 at 2.76 and 6 at 2.85 Å)"}, "shortest_distances_of_other_pairs_Å": {"Zn–Zn": 3.72}, "lowest_mixture_of_other_formulas": [{"formula": "Ti5Te4", "space_group": "I4/m", "share_of_atoms": 0.5, "formation_energy_eV_per_atom": -0.788, "structure_is_from": "the Materials Project"}, {"formula": "Ti2Zn", "space_group": "I4/mmm", "share_of_atoms": 0.333, "formation_energy_eV_per_atom": -0.18, "structure_is_from": "the Materials Project"}, {"formula": "Ti", "share_of_atoms": 0.167}], "energy_above_that_mixture_meV_per_atom": 33}, "structure": {"cell": {"a": 7.074, "c": 3.722}, "sites": [["Ti", "3f", 0.3992, 0, 0], ["Ti", "3g", 0.7621, 0, 0.5], ["Zn", "1a", 0, 0, 0], ["Te", "2d", "1/3", "2/3", 0.5]], "relaxed_in": "r²SCAN", "before_relaxation": {"source": "a calculated one from the Open Quantum Materials Database", "space_group": "P-62m", "cell": {"a": 7.097, "c": 3.716}, "sites": [["Ti", "3f", 0.3988, 0, 0], ["Ti", "3g", 0.7615, 0, 0.5], ["Zn", "1a", 0, 0, 0], ["Te", "2d", "1/3", "2/3", 0.5]]}}, "notes_on_the_results": {"notes": ["Through its 4 Te, Ti1 shares edges with 8 Ti, and corners with 16 Ti (Ti–Te–Ti 67 to 139°). Through its 2 Te, Ti2 shares edges with 2 Ti, and corners with 12 Ti (Ti–Te–Ti 67 to 139°). That count leaves out Zn.", "The formation energy is relative to ω-Ti (lower in r²SCAN than its usual form), hcp Zn and trigonal Te.", "No lower state came from starting with parallel or opposed spins."]}, "run_times": {"relaxation_and_ground_state": ["The learned potential PET-MAD, first guess at the structure, which DFT may not use (9 atoms): 10 s on 4 vCPUs (AMD EPYC).", "r²SCAN single point, 9 runs: from 11 s (9 atoms, 250 k-points, light settings) to 41 s (9 atoms, 250 k-points, spin-polarised, light settings) on 4 vCPUs (AMD EPYC), summing to 3.5 min.", "r²SCAN single point, 3 runs (18 atoms, 180 k-points, spin-polarised, light settings): 22 to 34 s each on 16 vCPUs (AMD EPYC), summing to 82 s.", "r²SCAN relaxation (9 atoms, 270 k-points, 5 steps): 27 s on 4 vCPUs (AMD EPYC).", "r²SCAN single point with band energies (9 atoms, 396 k-points, bands at 148 k-points): 12 s on 16 vCPUs (AMD EPYC).", "r²SCAN single point with density of states (9 atoms, 128 k-points, 1,024-point k-mesh for the density of states): 23 s on 4 vCPUs (AMD EPYC).", "r²SCAN+SOC single point with density of states (9 atoms, 128 k-points, 1,024-point k-mesh for the density of states): 25 s on 16 vCPUs (AMD EPYC).", "Together these used 50 vCPU-minutes."]}}